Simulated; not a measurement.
{"material": "amorphous SiO₂/largely crystalline HfO₂ with an oxide layer of V", "family": "dipole layers between amorphous silica and largely crystalline hafnia", "design": {"dopant": "V", "codopant": null, "share": 50}, "added_cations_1e14_per_cm2": {"V": 7.26}, "method": "Learned potentials made this structure. NEP89 quenched the two films, and PET-MAD relaxed them, and then, with every mass set to 25 u, melted the middle of the stack at 5000 K, held it at 3200 K for 4.5 ps, cooled it to 1400 K in 9 ps and then to 100 K, and relaxed it. r²SCAN at 500 eV (PAW, Γ point, dipole correction) then relaxed it for up to 12 steps, towards 0.12 eV/Å. Atoms tagged 0 stayed where the potentials put them, and those tagged 2 moved as one body. The undoped stacks' and crystalline oxides' values were calculated beforehand in the DFT code, with the same PAW files. A threshold shift is the vacuum step of a blank, which is the same stack with a layer of HfO₂, less this stack's.", "check_against_measurements": "This method missed its check: for six elements, differences between mean shifts were 0.32 V off, where 0.25 was allowed and predicting no change gives 0.44. That supports a large change's direction, and not its size. The other quantities are unchecked. No measured shift was compared for V.", "limits": "There is no silicon channel, gate metal or fixed charge, and the layer was put at the interface by hand. The potentials have no explicit long-range electrostatics. PET-MAD's energies favour large dipoles more than r²SCAN's do, so it probably exaggerates differences between layers. The slab's free faces can set its gap. The melt's height is fixed by an assumed volume for each oxide, which the added thickness mostly repeats.", "note": "This is one small glass. Its step scatters from glass to glass by 0.6 to 1.2 V, depending on the layer, so only the mean of many is a prediction. A state's shares are as the DFT code divides it among the atoms, and another division would give other shares.", "zero_of_the_shifts": "The blank only adds HfO₂ to HfO₂, which should shift nothing, yet its vacuum step lies 0.26 ± 0.05 V from that of the stack with no layer, for an unknown cause. So the zero of these shifts is unsure by about that much, and those from the blank were mostly more negative than the measured ones.", "threshold_shift_of_all_cells_V": {"mean": -0.254, "standard_error": 0.067, "cells": 125, "mean_from_the_stack_with_no_layer": 0.003}, "r2SCAN": {"vacuum_step_hafnia_less_silica_eV": -1.407, "slab_gap_eV": 2.02, "highest_filled_state_shares": {"Si": 0.0, "O": 0.95, "Hf": 0.05, "V": 0.0}, "lowest_empty_state_shares": {"Si": 0.0, "O": 0.23, "Hf": 0.04, "V": 0.73}, "threshold_shift_V": -0.209, "largest_force_left_eV_per_angstrom": 0.11, "dopants": {"V": {"effective_coordination_number": 3.88, "oxygen_bond_angstrom": 1.724, "share_of_its_oxygens_on_Si": 0.07, "share_of_its_oxygens_on_Hf": 0.73}}, "Si_O_Si_bridges": 47, "oxygens_on_one_Si": 2, "O_O_bonds": 0}, "structure_from_the_learned_potentials": {"cell_angstrom": [10.5, 10.5, 30.0], "elements": "Si O Si O O O O O O Si O O O O Si Si O Si O Si O O O O Si O Si Si O O Si O O Si Si Si O O O Si O Si O O O Si Si Si Si O O O O O O O O O O O Si Si O O Si O O Si O O O O Hf O O O O O O O O O O O Hf Hf Hf O Hf O O O O O Hf Hf O O Hf O Hf O O O Hf O O O O Hf Hf O O Hf O O O O Hf Hf O O Hf Hf O O Hf O O Hf O O O Hf Hf O O O Hf O Hf O Hf O O V V O O O O O V O V V O O O O O V O O O O O O O O V V", "tags": "1110101011001010111000011000011000001001101011011110011011100010000111001111212221121112122211122121222212112221222121112112111221111221122122221111111111111111111111111111", "positions_angstrom": [[5.092, 9.585, 11.481], [10.436, 0.794, 10.202], [2.369, 8.665, 11.455], [9.895, 1.526, 6.177], [10.472, 7.528, 15.256], [2.95, 8.216, 5.455], [3.792, 8.918, 12.228], [3.954, 6.67, 8.88], [5.892, 2.915, 12.272], [0.083, 0.301, 11.749], [7.539, 0.433, 5.409], [5.524, 9.154, 5.38], [1.602, 7.238, 11.652], [8.316, 4.594, 7.821], [7.921, 9.365, 11.491], [4.426, 3.384, 8.703], [3.299, 2.266, 12.518], [7.233, 4.527, 9.012], [1.762, 2.552, 10.478], [0.412, 2.685, 6.72], [1.203, 8.597, 7.366], [1.874, 0.763, 8.345], [1.94, 2.366, 6.304], [7.388, 5.979, 9.742], [8.206, 6.217, 11.134], [10.326, 4.081, 6.155], [7.068, 9.426, 5.85], [8.041, 10.284, 8.45], [0.317, 2.795, 8.349], [5.288, 8.71, 10.107], [1.758, 2.605, 12.104], [9.375, 7.399, 7.401], [2.1, 6.208, 6.949], [9.219, 7.242, 5.783], [4.06, 9.236, 6.11], [2.875, 1.327, 7.155], [2.542, 5.478, 19.28], [3.12, 4.274, 8.375], [8.546, 5.795, 5.458], [7.335, 3.544, 11.842], [6.506, 9.556, 12.269], [1.636, 7.568, 6.177], [8.14, 7.77, 11.528], [5.764, 4.244, 8.35], [7.544, 3.431, 10.214], [4.619, 2.187, 11.588], [8.265, 1.59, 6.286], [4.091, 8.272, 9.11], [0.568, 6.72, 10.494], [4.446, 3.043, 10.248], [7.75, 10.02, 10.003], [0.289, 7.352, 5.25], [3.415, 0.221, 6.111], [9.802, 5.874, 11.033], [2.74, 8.79, 9.864], [9.588, 9.929, 8.114], [8.337, 2.709, 12.828], [4.821, 0.644, 11.16], [9.172, 10.134, 12.198], [7.849, 1.303, 7.864], [10.303, 8.498, 8.164], [2.657, 5.803, 8.424], [1.418, 5.854, 9.448], [7.112, 9.356, 7.482], [8.732, 4.411, 6.277], [4.313, 8.902, 7.661], [8.168, 8.371, 5.249], [0.968, 1.707, 9.346], [1.304, 9.768, 11.891], [10.469, 8.029, 9.705], [4.19, 2.051, 7.8], [7.878, 3.098, 5.784], [5.918, 7.532, 17.424], [4.48, 5.96, 17.749], [0.937, 0.543, 20.852], [6.736, 1.068, 14.449], [0.737, 4.285, 24.75], [9.333, 6.158, 18.937], [4.239, 4.286, 24.75], [0.738, 9.534, 24.751], [9.49, 1.876, 22.741], [7.817, 6.113, 21.099], [6.084, 9.019, 19.072], [7.739, 9.533, 24.75], [5.788, 2.391, 20.602], [2.181, 1.926, 17.013], [6.085, 7.546, 20.723], [4.24, 9.534, 24.75], [4.263, 10.044, 19.382], [5.989, 9.851, 22.931], [5.987, 1.878, 22.741], [9.49, 9.851, 22.93], [4.414, 8.992, 17.3], [7.532, 0.74, 21.044], [9.609, 2.059, 17.613], [2.488, 8.384, 24.321], [4.235, 7.094, 24.688], [2.382, 8.846, 19.367], [9.49, 3.134, 24.323], [4.376, 6.069, 21.094], [4.239, 5.719, 23.22], [7.741, 4.285, 24.751], [7.741, 7.092, 24.691], [4.24, 1.844, 24.698], [9.473, 7.385, 20.629], [2.488, 4.603, 22.932], [4.207, 0.724, 21.094], [7.658, 5.198, 17.087], [9.49, 4.598, 22.928], [5.989, 3.134, 24.324], [9.49, 8.383, 24.322], [7.35, 3.486, 20.874], [0.739, 7.092, 24.695], [4.24, 0.472, 23.225], [2.483, 7.13, 22.737], [8.306, 6.162, 14.877], [0.74, 1.843, 24.696], [7.854, 8.729, 20.662], [9.169, 6.649, 16.758], [0.559, 4.753, 19.065], [2.491, 1.881, 22.742], [5.814, 3.9, 18.899], [7.614, 4.777, 19.43], [2.489, 3.136, 24.325], [3.987, 3.345, 20.415], [1.066, 3.33, 20.3], [2.458, 2.057, 20.626], [5.99, 4.602, 22.932], [5.99, 7.127, 22.739], [2.686, 7.046, 20.64], [0.73, 6.242, 17.259], [0.666, 6.055, 20.902], [0.762, 8.493, 21.289], [7.74, 0.469, 23.223], [0.738, 5.721, 23.221], [2.105, 5.703, 15.04], [6.456, 6.526, 19.071], [7.739, 1.842, 24.693], [0.74, 0.471, 23.224], [1.981, 2.856, 15.185], [7.741, 5.718, 23.221], [9.492, 7.127, 22.739], [5.989, 8.384, 24.321], [2.49, 9.855, 22.933], [9.16, 3.606, 18.839], [1.428, 7.097, 15.884], [7.404, 10.35, 19.636], [6.659, 3.752, 14.85], [0.785, 3.36, 17.555], [7.828, 8.002, 17.05], [2.945, 0.393, 15.827], [2.931, 8.103, 14.949], [7.69, 2.322, 14.478], [10.057, 8.866, 19.173], [4.128, 4.58, 18.645], [1.255, 4.23, 14.509], [5.781, 6.526, 15.593], [0.595, 0.82, 17.486], [2.964, 1.08, 18.814], [1.698, 8.657, 16.973], [10.241, 4.375, 15.02], [6.993, 5.348, 15.47], [4.283, 8.52, 20.754], [8.772, 2.098, 15.83], [3.5, 3.49, 17.574], [7.525, 5.146, 12.172], [1.36, 4.042, 12.73], [8.494, 0.528, 18.571], [5.91, 0.91, 19.156], [0.609, 1.562, 12.626], [3.053, 9.243, 16.17], [0.89, 9.522, 19.975]]}, "structure_after_r2SCAN": {"cell_angstrom": [10.5, 10.5, 30.0], "elements": "Si O Si O O O O O O Si O O O O Si Si O Si O Si O O O O Si O Si Si O O Si O O Si Si Si O O O Si O Si O O O Si Si Si Si O O O O O O O O O O O Si Si O O Si O O Si O O O O Hf O O O O O O O O O O O Hf Hf Hf O Hf O O O O O Hf Hf O O Hf O Hf O O O Hf O O O O Hf Hf O O Hf O O O O Hf Hf O O Hf Hf O O Hf O O Hf O O O Hf Hf O O O Hf O Hf O Hf O O V V O O O O O V O V V O O O O O V O O O O O O O O V V", "tags": "1110101011001010111000011000011000001001101011011110011011100010000111001111212221121112122211122121222212112221222121112112111221111221122122221111111111111111111111111111", "positions_angstrom": [[5.089, 9.609, 11.483], [10.447, 0.809, 10.213], [2.364, 8.689, 11.448], [9.895, 1.526, 6.177], [10.808, 7.968, 15.11], [2.95, 8.216, 5.455], [3.79, 8.926, 12.214], [3.954, 6.67, 8.88], [5.897, 2.945, 12.296], [0.093, 0.341, 11.765], [7.539, 0.433, 5.409], [5.524, 9.154, 5.38], [1.581, 7.271, 11.661], [8.316, 4.594, 7.821], [7.923, 9.41, 11.495], [4.426, 3.384, 8.703], [3.294, 2.339, 12.528], [7.229, 4.549, 9.006], [1.765, 2.568, 10.476], [0.412, 2.685, 6.72], [1.203, 8.597, 7.366], [1.874, 0.763, 8.345], [1.94, 2.366, 6.304], [7.382, 6.012, 9.717], [8.192, 6.264, 11.109], [10.326, 4.081, 6.155], [7.068, 9.426, 5.85], [8.041, 10.284, 8.45], [0.317, 2.795, 8.349], [5.281, 8.743, 10.104], [1.754, 2.667, 12.1], [9.375, 7.399, 7.401], [2.1, 6.208, 6.949], [9.219, 7.242, 5.783], [4.06, 9.236, 6.11], [2.875, 1.327, 7.155], [2.926, 5.971, 19.207], [3.12, 4.274, 8.375], [8.546, 5.795, 5.458], [7.317, 3.616, 11.852], [6.504, 9.591, 12.275], [1.636, 7.568, 6.177], [8.134, 7.814, 11.504], [5.764, 4.244, 8.35], [7.536, 3.476, 10.231], [4.618, 2.225, 11.605], [8.265, 1.59, 6.286], [4.089, 8.276, 9.109], [0.563, 6.735, 10.494], [4.457, 3.058, 10.253], [7.741, 10.06, 10.009], [0.289, 7.352, 5.25], [3.415, 0.221, 6.111], [9.785, 5.898, 11.026], [2.733, 8.794, 9.858], [9.588, 9.929, 8.114], [8.37, 2.855, 12.846], [4.801, 0.672, 11.201], [9.178, 10.173, 12.205], [7.849, 1.303, 7.864], [10.303, 8.498, 8.164], [2.657, 5.803, 8.424], [1.428, 5.866, 9.464], [7.112, 9.356, 7.482], [8.732, 4.411, 6.277], [4.313, 8.902, 7.661], [8.168, 8.371, 5.249], [0.975, 1.715, 9.347], [1.321, 9.81, 11.901], [10.469, 8.043, 9.706], [4.19, 2.051, 7.8], [7.878, 3.098, 5.784], [6.309, 7.988, 17.333], [4.884, 6.43, 17.702], [1.336, 1.039, 20.789], [6.882, 1.387, 14.718], [1.141, 4.794, 24.675], [9.752, 6.634, 18.826], [4.643, 4.795, 24.675], [1.142, 10.044, 24.675], [9.894, 2.385, 22.666], [8.228, 6.616, 21.017], [6.487, 9.51, 18.985], [8.143, 10.043, 24.674], [6.196, 2.882, 20.53], [2.574, 2.37, 16.948], [6.487, 8.034, 20.64], [4.644, 10.043, 24.675], [4.665, 10.534, 19.308], [6.393, 10.36, 22.855], [6.391, 2.387, 22.666], [9.894, 10.36, 22.854], [4.762, 9.418, 17.252], [7.91, 1.229, 20.976], [9.996, 2.527, 17.535], [2.892, 8.893, 24.246], [4.639, 7.603, 24.613], [2.774, 9.326, 19.288], [9.894, 3.644, 24.248], [4.777, 6.566, 21.005], [4.643, 6.228, 23.145], [8.145, 4.794, 24.676], [8.145, 7.602, 24.616], [4.644, 2.353, 24.622], [9.886, 7.868, 20.539], [2.892, 5.112, 22.857], [4.616, 1.221, 21.018], [8.022, 5.606, 16.987], [9.894, 5.108, 22.853], [6.393, 3.643, 24.248], [9.894, 8.892, 24.246], [7.76, 3.978, 20.806], [1.143, 7.602, 24.619], [4.644, 0.981, 23.15], [2.887, 7.639, 22.661], [8.613, 6.52, 14.737], [1.144, 2.353, 24.621], [8.256, 9.228, 20.572], [9.541, 7.027, 16.603], [0.957, 5.217, 18.988], [2.895, 2.391, 22.667], [6.214, 4.374, 18.836], [8.016, 5.256, 19.357], [2.893, 3.645, 24.25], [4.384, 3.844, 20.352], [1.466, 3.825, 20.254], [2.859, 2.552, 20.559], [6.394, 5.111, 22.857], [6.394, 7.636, 22.663], [3.085, 7.543, 20.564], [1.134, 6.643, 17.08], [1.058, 6.552, 20.822], [1.167, 8.986, 21.237], [8.144, 0.978, 23.148], [1.142, 6.23, 23.145], [2.36, 6.144, 14.727], [6.872, 7.014, 18.987], [8.143, 2.352, 24.617], [1.144, 0.98, 23.148], [2.318, 3.326, 15.128], [8.145, 6.227, 23.146], [9.896, 7.636, 22.663], [6.393, 8.893, 24.245], [2.894, 10.364, 22.858], [9.549, 4.078, 18.753], [1.777, 7.516, 15.702], [7.797, 10.833, 19.567], [6.88, 4.112, 14.86], [1.196, 3.801, 17.519], [8.228, 8.39, 16.921], [3.299, 0.802, 15.776], [3.299, 8.491, 14.906], [7.845, 2.627, 14.559], [10.467, 9.357, 19.117], [4.52, 5.053, 18.609], [1.504, 4.61, 14.398], [6.132, 6.947, 15.527], [0.977, 1.283, 17.376], [3.347, 1.556, 18.75], [2.014, 9.069, 16.88], [10.563, 4.8, 15.105], [7.308, 5.736, 15.393], [4.687, 9.013, 20.672], [9.059, 2.526, 15.801], [3.887, 3.967, 17.539], [7.475, 5.228, 12.16], [1.369, 4.138, 12.67], [8.908, 1.009, 18.521], [6.313, 1.398, 19.072], [0.617, 1.614, 12.638], [3.39, 9.652, 16.131], [1.298, 10.012, 19.921]]}, "run_times": ["melt and quench of 2 cells with the learned potential PET-MAD, 64 runs (172 atoms): 2,081 to 5,936 s each on 4 vCPUs (AMD EPYC, Intel Xeon).", "r²SCAN relaxation, 128 runs (172 atoms): 104 to 733 s each on 16 vCPUs (AMD EPYC, Intel Xeon).", "HSE06 single point, 4 runs (172 atoms): 557 to 805 s each on 16 vCPUs (AMD EPYC)."]}